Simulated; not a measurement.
{"formula": "KAg2PS4", "space_group": "I-42m", "property": "an insulator's band gap by Slater's half-occupation idea, a semilocal stand-in for GW", "method": {"name": "the DFT-1/2 method, starting from the crystal as relaxed in r²SCAN", "program": "VASP 6.6.1; Quantum ESPRESSO 7.5 for the free atoms' tabulated potentials", "run_in": "PBEsol-1/2", "in_general": "Ferreira, Marques and Teles's method (2008) adds to PBEsol the change in an atom's potential on losing half an electron, cut off to give the widest gap. It is self-consistent, without spin–orbit coupling. Against Tran and Blaha's measured gaps (2017), ours average 0.3 eV too wide for 32 semiconductors (at worst 1.0), and too narrow for five wide-gap oxides (0.5), seven wide-gap halides (1.0), and copper(I) oxide and halides (0.9). Quantum ESPRESSO's atomic code gives that change in the potential, and VASP the levels. Our own scripts trim the change, add it to the PAW data, choose the shells and radii, and find the band edges.", "caveats": ["Its base functional and its rule for d shells were kept here partly because the alternatives overshot measured gaps further, and this crystal may have been among those compared."]}, "values": {"band_gap_in_PBEsol-1/2_in_eV": 2.48, "excess_of_the_least_direct_gap_over_the_band_gap_in_PBEsol-1/2_in_eV": 0.05}, "structure": {"cell": {"a": 6.632, "c": 8.247}, "sites": [["K", "2a", 0, 0, 0], ["Ag", "4d", 0, 0.5, 0.25], ["P", "2b", 0, 0, 0.5], ["S", "8i", 0.1813, 0.1813, 0.3601]], "relaxed_in": "r²SCAN", "starting_structure": "a measured one from the Crystallography Open Database"}, "notes_on_the_results": {"notes": ["Band gap in PBEsol-1/2, by VASP, on the structure that r²SCAN gave: 2.48 eV, indirect, from the zone-boundary point k = (0, 0, 1) to Γ. The least direct gap is 2.52 eV, at the zone-boundary point k = (0, 0, 1). Here k is in the reciprocal axes of the conventional cell.", "In plain PBEsol, the valence top's projection on the atoms' orbitals is 59% S p and 38% Ag d. Half an electron was taken from each of S 3p and Ag 4d.", "The radii were scanned on a coarser k-mesh, where plain PBEsol gives a gap of 1.02 eV. With S 3p's potential cut off at 1.54, 1.81 and 2.11 Å, the gap is 2.35, 2.48 and 2.33 eV, against 1.43 without it, so 1.80 Å was taken, at the peak of a curve through those. With Ag 4d's potential cut off at 0.98, 1.15 and 1.34 Å, the gap is 2.40, 2.48 and 2.39 eV, against 1.79 without it, so 1.14 Å was taken, at the peak of a curve through those.", "With the correction, the projection is 58% S p and 41% Ag d at the valence top, and 30% S p, 28% P s and 16% S s at the conduction bottom.", "Band gap in r²SCAN itself, by our DFT code in the ground state: 1.61 eV, indirect, from the zone-boundary point k = (0, 0, 1) to Γ."]}, "run_times": {"this_calculation": ["VASP, PBEsol-1/2 ground state and band-edge search, with the coarser runs that choose the correction (8 atoms, 75 k-points): 2.9 min on 16 vCPUs (Intel Xeon)."]}}